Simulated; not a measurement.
{"material": "amorphous Al₀.₆Ti₀.₄O₁.₇ on 4H-SiC", "family": "amorphous insulators on GaN and silicon carbide", "design": {"channel": "4H-SiC", "host": "Al", "guest": "Ti", "share": 0.4, "nitrogen": 0}, "what": "one periodic stack of amorphous Al₀.₆Ti₀.₄O₁.₇ and 4H-SiC(0001), with two interfaces", "formula": "Al24Ti16C120H24O80Si120", "method": "Quenched from the melt with the learned potential PET-MAD, and partly relaxed in r²SCAN with the channel's inner planes held. The barriers use this stack's line-up, HSE06 edges for the channel, and dielectric-dependent PBE0 edges for the vibrating glass. The channel is two mirrored halves, whose backs are capped with hydrogen and face each other across a gap.", "check_against_measurements": {"summary": "Barriers for holes were compared with 18 photoemission values from three groups, mostly of simple oxides on GaN. A change of insulator within one group's values was 0.63 eV off, against 1.03 eV for predicting no change, but among the metal oxides alone it was hardly better than predicting no change. Barriers for electrons failed the same check (1.6 eV off, no better than no change), and oxynitrides, the interface's own dipole and the other properties are unchecked.", "properties": {"barrier for holes": {"bar": "missed, with an error in a change of 0.63 eV, where 0.5 was allowed and predicting no change gives 1.03", "least_change_taken_as_resolved": "0.65 eV"}}, "failed": {"barrier for electrons": "an error in a change of 1.63 eV, against a bar of 0.50 and 1.60 for predicting no change"}}, "known_limit": "Against 12 measured cases on GaN and SiC, ten of this method's conduction edges were within about 0.8 eV, as often high as low. MgO's was about 3 eV too low, and that of an oxide of Al and Ti 1.5 eV too high. So a change in the barrier for electrons between insulators was no better than predicting none.", "caveats": ["By our own rule, a cell is partly crystallised if its cations' strongest Bragg peak is over half a perfect crystal's. Glassy ones have 0.15 to 0.4 of it, and some lie between.", "The hybrid's gaps of these glasses can miss those of real films by about 2 eV either way. Silica's is 9.9 eV against a measured 8.9 (Afanas'ev and Stesmans, 2000), and MgO's barriers on GaN are 2.3 eV for holes and 0.1 for electrons, against a measured 1.2 and 2.8 (Supardan and colleagues, 2019)."], "why_null": "On GaN, this method put the conduction edge about 3 eV too low for MgO, and 1.5 eV too high for an oxide of Al and Ti, so it gives no barrier for electrons for insulators like those.", "against_photoemission": "This very pair wasn't compared. In the check's Al₂O₃ on 4H-SiC, the insulator's conduction edge over the channel's valence edge is 0.82 eV below one group's measured value, and the barrier for holes is 0.71 eV above one group's measured value. This design may miss by another amount.", "quench_ps": 13.8, "partly_crystallised": false, "strongest_bragg_peak_of_the_cations": 0.216, "barriers_ev": {"electrons": null, "holes": 2.598}, "r2scan_gap_at_one_k_point_ev": 1.361, "largest_force_left_ev_angstrom": 0.049, "structure_from_learned_potential": {"lattice_angstrom": [[9.228, 5.328, 0.0], [-9.228, 5.328, 0.0], [0.0, 0.0, 44.678]], "sites_fractional": [["Si", 0.0014, 0.4994, 0.613], ["Si", 0.1624, 0.8289, 0.6135], ["Si", 0.0063, 0.0028, 0.6139], ["Si", 0.1652, 0.3319, 0.612], ["Si", 0.3324, 0.6692, 0.6138], ["Si", 0.3341, 0.1723, 0.6136], ["Si", 0.505, 0.5044, 0.6132], ["Si", 0.6652, 0.8314, 0.6158], ["Si", 0.5036, 0.0025, 0.6144], ["Si", 0.6632, 0.3334, 0.6135], ["Si", 0.8345, 0.6723, 0.6134], ["Si", 0.8335, 0.1727, 0.6152], ["C", 0.1654, 0.6664, 0.5984], ["C", 0.3327, 0.0006, 0.6015], ["C", 0.1681, 0.168, 0.5982], ["C", 0.3348, 0.5014, 0.6002], ["C", 0.5015, 0.8352, 0.6001], ["C", 0.5003, 0.3356, 0.5988], ["C", 0.6685, 0.6697, 0.5988], ["C", 0.8345, 0.003, 0.6023], ["C", 0.6682, 0.1695, 0.5994], ["C", 0.8331, 0.5018, 0.6008], ["C", 0.0007, 0.835, 0.5988], ["C", 0.999, 0.3332, 0.5987], ["Si", 0.1664, 0.6667, 0.5568], ["Si", 0.3331, 0.9999, 0.5579], ["Si", 0.1669, 0.1666, 0.5567], ["Si", 0.3338, 0.5004, 0.5574], ["Si", 0.5005, 0.8337, 0.5577], ["Si", 0.4999, 0.3337, 0.5569], ["Si", 0.6669, 0.6674, 0.5571], ["Si", 0.8332, 0.0006, 0.5583], ["Si", 0.6672, 0.1671, 0.5573], ["Si", 0.8331, 0.5003, 0.5576], ["Si", 0.0, 0.8336, 0.557], ["Si", 0.9993, 0.3329, 0.5569], ["C", 0.1667, 0.5, 0.543], ["C", 0.3333, 0.8333, 0.543], ["C", 0.1667, 1.0, 0.543], ["C", 0.3333, 0.3333, 0.543], ["C", 0.5, 0.6667, 0.543], ["C", 0.5, 0.1667, 0.543], ["C", 0.6667, 0.5, 0.543], ["C", 0.8333, 0.8333, 0.543], ["C", 0.6667, 1.0, 0.543], ["C", 0.8333, 0.3333, 0.543], ["C", 0.0, 0.6667, 0.543], ["C", 0.0, 0.1667, 0.543], ["Si", 0.1667, 0.5, 0.5007], ["Si", 0.3333, 0.8333, 0.5007], ["Si", 0.1667, 1.0, 0.5007], ["Si", 0.3333, 0.3333, 0.5007], ["Si", 0.5, 0.6667, 0.5007], ["Si", 0.5, 0.1667, 0.5007], ["Si", 0.6667, 0.5, 0.5007], ["Si", 0.8333, 0.8333, 0.5007], ["Si", 0.6667, 1.0, 0.5007], ["Si", 0.8333, 0.3333, 0.5007], ["Si", 0.0, 0.6667, 0.5007], ["Si", 0.0, 0.1667, 0.5007], ["C", 0.1667, 0.6667, 0.4865], ["C", 0.3333, 0.0, 0.4865], ["C", 0.1667, 0.1667, 0.4865], ["C", 0.3333, 0.5, 0.4865], ["C", 0.5, 0.8333, 0.4865], ["C", 0.5, 0.3333, 0.4865], ["C", 0.6667, 0.6667, 0.4865], ["C", 0.8333, 0.0, 0.4865], ["C", 0.6667, 0.1667, 0.4865], ["C", 0.8333, 0.5, 0.4865], ["C", 0.0, 0.8333, 0.4865], ["C", 0.0, 0.3333, 0.4865], ["Si", 0.1667, 0.6667, 0.4443], ["Si", 0.3333, 0.0, 0.4443], ["Si", 0.1667, 0.1667, 0.4443], ["Si", 0.3333, 0.5, 0.4443], ["Si", 0.5, 0.8333, 0.4443], ["Si", 0.5, 0.3333, 0.4443], ["Si", 0.6667, 0.6667, 0.4443], ["Si", 0.8333, 0.0, 0.4443], ["Si", 0.6667, 0.1667, 0.4443], ["Si", 0.8333, 0.5, 0.4443], ["Si", 0.0, 0.8333, 0.4443], ["Si", 0.0, 0.3333, 0.4443], ["C", 1.0, 0.5, 0.4303], ["C", 0.1667, 0.8333, 0.4303], ["C", 0.0, 0.0, 0.4303], ["C", 0.1667, 0.3333, 0.4303], ["C", 0.3333, 0.6667, 0.4303], ["C", 0.3333, 0.1667, 0.4303], ["C", 0.5, 0.5, 0.4303], ["C", 0.6667, 0.8333, 0.4303], ["C", 0.5, 1.0, 0.4303], ["C", 0.6667, 0.3333, 0.4303], ["C", 0.8333, 0.6667, 0.4303], ["C", 0.8333, 0.1667, 0.4303], ["Si", 1.0, 0.5, 0.3879], ["Si", 0.1667, 0.8333, 0.3879], ["Si", 0.0, 0.0, 0.3879], ["Si", 0.1667, 0.3333, 0.3879], ["Si", 0.3333, 0.6667, 0.3879], ["Si", 0.3333, 0.1667, 0.3879], ["Si", 0.5, 0.5, 0.3879], ["Si", 0.6667, 0.8333, 0.3879], ["Si", 0.5, 1.0, 0.3879], ["Si", 0.6667, 0.3333, 0.3879], ["Si", 0.8333, 0.6667, 0.3879], ["Si", 0.8333, 0.1667, 0.3879], ["C", 0.1667, 0.6667, 0.3738], ["C", 0.3333, 0.0, 0.3738], ["C", 0.1667, 0.1667, 0.3738], ["C", 0.3333, 0.5, 0.3738], ["C", 0.5, 0.8333, 0.3738], ["C", 0.5, 0.3333, 0.3738], ["C", 0.6667, 0.6667, 0.3738], ["C", 0.8333, 0.0, 0.3738], ["C", 0.6667, 0.1667, 0.3738], ["C", 0.8333, 0.5, 0.3738], ["C", 0.0, 0.8333, 0.3738], ["C", 0.0, 0.3333, 0.3738], ["H", 0.1667, 0.6667, 0.3499], ["H", 0.3333, 0.0, 0.3499], ["H", 0.1667, 0.1667, 0.3499], ["H", 0.3333, 0.5, 0.3499], ["H", 0.5, 0.8333, 0.3499], ["H", 0.5, 0.3333, 0.3499], ["H", 0.6667, 0.6667, 0.3499], ["H", 0.8333, 0.0, 0.3499], ["H", 0.6667, 0.1667, 0.3499], ["H", 0.8333, 0.5, 0.3499], ["H", 0.0, 0.8333, 0.3499], ["H", 0.0, 0.3333, 0.3499], ["Si", 0.0009, 0.503, 0.0014], ["Si", 0.1665, 0.84, 0.0022], ["Si", 0.0029, 0.0032, 0.0008], ["Si", 0.1661, 0.336, 0.0016], ["Si", 0.3314, 0.6762, 0.9987], ["Si", 0.3314, 0.1723, 0.0002], ["Si", 0.5054, 0.5043, 0.9988], ["Si", 0.6687, 0.8367, 0.9975], ["Si", 0.4972, 0.0043, 0.9993], ["Si", 0.6615, 0.3338, 0.9988], ["Si", 0.8358, 0.6724, 0.0002], ["Si", 0.8327, 0.1703, 0.0007], ["C", 0.1656, 0.671, 0.0147], ["C", 0.3338, 0.0062, 0.0146], ["C", 0.1672, 0.1707, 0.0148], ["C", 0.3353, 0.5066, 0.0117], ["C", 0.5015, 0.8383, 0.0125], ["C", 0.4985, 0.3357, 0.0142], ["C", 0.668, 0.6711, 0.0136], ["C", 0.8343, 0.0032, 0.0131], ["C", 0.6652, 0.1691, 0.0133], ["C", 0.8307, 0.5005, 0.0129], ["C", 0.9998, 0.8371, 0.0154], ["C", 0.9999, 0.3357, 0.0152], ["Si", 0.1667, 0.6673, 0.0567], ["Si", 0.3338, 0.0015, 0.0566], ["Si", 0.167, 0.1672, 0.0569], ["Si", 0.3342, 0.5018, 0.0556], ["Si", 0.5004, 0.8342, 0.0556], ["Si", 0.4999, 0.3337, 0.0563], ["Si", 0.6668, 0.6676, 0.0559], ["Si", 0.8331, 0.0001, 0.056], ["Si", 0.6661, 0.167, 0.0561], ["Si", 0.8323, 0.4997, 0.056], ["Si", 0.9996, 0.8338, 0.057], ["Si", 0.9999, 0.3334, 0.057], ["C", 0.1667, 0.5, 0.0703], ["C", 0.3333, 0.8333, 0.0703], ["C", 0.1667, 1.0, 0.0703], ["C", 0.3333, 0.3333, 0.0703], ["C", 0.5, 0.6667, 0.0703], ["C", 0.5, 0.1667, 0.0703], ["C", 0.6667, 0.5, 0.0703], ["C", 0.8333, 0.8333, 0.0703], ["C", 0.6667, 1.0, 0.0703], ["C", 0.8333, 0.3333, 0.0703], ["C", 0.0, 0.6667, 0.0703], ["C", 0.0, 0.1667, 0.0703], ["Si", 0.1667, 0.5, 0.1127], ["Si", 0.3333, 0.8333, 0.1127], ["Si", 0.1667, 1.0, 0.1127], ["Si", 0.3333, 0.3333, 0.1127], ["Si", 0.5, 0.6667, 0.1127], ["Si", 0.5, 0.1667, 0.1127], ["Si", 0.6667, 0.5, 0.1127], ["Si", 0.8333, 0.8333, 0.1127], ["Si", 0.6667, 1.0, 0.1127], ["Si", 0.8333, 0.3333, 0.1127], ["Si", 0.0, 0.6667, 0.1127], ["Si", 0.0, 0.1667, 0.1127], ["C", 0.1667, 0.6667, 0.1268], ["C", 0.3333, 0.0, 0.1268], ["C", 0.1667, 0.1667, 0.1268], ["C", 0.3333, 0.5, 0.1268], ["C", 0.5, 0.8333, 0.1268], ["C", 0.5, 0.3333, 0.1268], ["C", 0.6667, 0.6667, 0.1268], ["C", 0.8333, 0.0, 0.1268], ["C", 0.6667, 0.1667, 0.1268], ["C", 0.8333, 0.5, 0.1268], ["C", 0.0, 0.8333, 0.1268], ["C", 0.0, 0.3333, 0.1268], ["Si", 0.1667, 0.6667, 0.1691], ["Si", 0.3333, 0.0, 0.1691], ["Si", 0.1667, 0.1667, 0.1691], ["Si", 0.3333, 0.5, 0.1691], ["Si", 0.5, 0.8333, 0.1691], ["Si", 0.5, 0.3333, 0.1691], ["Si", 0.6667, 0.6667, 0.1691], ["Si", 0.8333, 0.0, 0.1691], ["Si", 0.6667, 0.1667, 0.1691], ["Si", 0.8333, 0.5, 0.1691], ["Si", 0.0, 0.8333, 0.1691], ["Si", 0.0, 0.3333, 0.1691], ["C", 1.0, 0.5, 0.183], ["C", 0.1667, 0.8333, 0.183], ["C", 0.0, 0.0, 0.183], ["C", 0.1667, 0.3333, 0.183], ["C", 0.3333, 0.6667, 0.183], ["C", 0.3333, 0.1667, 0.183], ["C", 0.5, 0.5, 0.183], ["C", 0.6667, 0.8333, 0.183], ["C", 0.5, 1.0, 0.183], ["C", 0.6667, 0.3333, 0.183], ["C", 0.8333, 0.6667, 0.183], ["C", 0.8333, 0.1667, 0.183], ["Si", 1.0, 0.5, 0.2254], ["Si", 0.1667, 0.8333, 0.2254], ["Si", 0.0, 0.0, 0.2254], ["Si", 0.1667, 0.3333, 0.2254], ["Si", 0.3333, 0.6667, 0.2254], ["Si", 0.3333, 0.1667, 0.2254], ["Si", 0.5, 0.5, 0.2254], ["Si", 0.6667, 0.8333, 0.2254], ["Si", 0.5, 1.0, 0.2254], ["Si", 0.6667, 0.3333, 0.2254], ["Si", 0.8333, 0.6667, 0.2254], ["Si", 0.8333, 0.1667, 0.2254], ["C", 0.1667, 0.6667, 0.2395], ["C", 0.3333, 0.0, 0.2395], ["C", 0.1667, 0.1667, 0.2395], ["C", 0.3333, 0.5, 0.2395], ["C", 0.5, 0.8333, 0.2395], ["C", 0.5, 0.3333, 0.2395], ["C", 0.6667, 0.6667, 0.2395], ["C", 0.8333, 0.0, 0.2395], ["C", 0.6667, 0.1667, 0.2395], ["C", 0.8333, 0.5, 0.2395], ["C", 0.0, 0.8333, 0.2395], ["C", 0.0, 0.3333, 0.2395], ["H", 0.1667, 0.6667, 0.2635], ["H", 0.3333, 0.0, 0.2635], ["H", 0.1667, 0.1667, 0.2635], ["H", 0.3333, 0.5, 0.2635], ["H", 0.5, 0.8333, 0.2635], ["H", 0.5, 0.3333, 0.2635], ["H", 0.6667, 0.6667, 0.2635], ["H", 0.8333, 0.0, 0.2635], ["H", 0.6667, 0.1667, 0.2635], ["H", 0.8333, 0.5, 0.2635], ["H", 0.0, 0.8333, 0.2635], ["H", 0.0, 0.3333, 0.2635], ["O", 0.8367, 0.2028, 0.6528], ["O", 0.0139, 0.5635, 0.8036], ["O", 0.2641, 0.7691, 0.701], ["Al", 0.6468, 0.1576, 0.8046], ["O", 0.9991, 0.4353, 0.9059], ["O", 0.0414, 0.2229, 0.9171], ["Ti", 0.7812, 0.5017, 0.7227], ["Al", 0.2668, 0.0414, 0.8866], ["O", 0.6664, 0.1404, 0.764], ["Al", 0.1282, 0.6498, 0.7283], ["Ti", 0.6867, 0.9977, 0.7444], ["O", 0.8533, 0.6881, 0.9641], ["Al", 0.7283, 0.8225, 0.9254], ["Al", 0.1638, 0.652, 0.6695], ["O", 0.3177, 0.7046, 0.9627], ["O", 0.2533, 0.6031, 0.7449], ["O", 0.334, 0.3438, 0.6929], ["Al", 0.4754, 0.1683, 0.9419], ["Ti", 0.7687, 0.7617, 0.7798], ["Ti", 0.6347, 0.4877, 0.9301], ["O", 0.4568, 0.6533, 0.702], ["O", 0.5895, 0.6352, 0.7667], ["O", 0.4425, 0.8095, 0.9105], ["Al", 0.3398, 0.1661, 0.8237], ["O", 0.5261, 0.5001, 0.9629], ["Al", 0.0897, 0.2737, 0.8265], ["O", 0.4772, 0.0141, 0.9626], ["O", 0.9032, 0.858, 0.9169], ["O", 0.6579, 0.8084, 0.6517], ["O", 0.3656, 0.1945, 0.863], ["O", 0.2903, 0.4899, 0.8895], ["Ti", 0.9892, 0.3328, 0.944], ["O", 0.1339, 0.4836, 0.6951], ["Al", 0.6813, 0.6782, 0.6726], ["O", 0.3601, 0.0178, 0.9171], ["O", 0.0159, 0.4917, 0.6496], ["O", 0.9447, 0.7713, 0.801], ["O", 0.8226, 0.3113, 0.8079], ["O", 0.0269, 0.0056, 0.9642], ["O", 0.1152, 0.9963, 0.7005], ["O", 0.5263, 0.777, 0.8622], ["O", 0.5287, 0.022, 0.6503], ["O", 0.1359, 0.7965, 0.6502], ["O", 0.6348, 0.3186, 0.962], ["O", 0.1099, 0.0958, 0.7548], ["Ti", 0.9484, 0.0147, 0.7187], ["Ti", 0.5567, 0.1945, 0.7343], ["Al", 0.9769, 0.6604, 0.7757], ["O", 0.8049, 0.0593, 0.7124], ["O", 0.9803, 0.6277, 0.8595], ["O", 0.4985, 0.2096, 0.6958], ["Ti", 0.0374, 0.8159, 0.8408], ["O", 0.5355, 0.3075, 0.9107], ["Al", 0.0137, 0.3257, 0.6723], ["O", 0.3237, 0.1794, 0.962], ["O", 0.7648, 0.3144, 0.7057], ["O", 0.3817, 0.0952, 0.7537], ["O", 0.613, 0.9943, 0.8185], ["O", 0.2439, 0.2622, 0.8109], ["O", 0.634, 0.3731, 0.7481], ["O", 0.5307, 0.5112, 0.6497], ["Al", 0.9646, 0.4042, 0.7814], ["Al", 0.1916, 0.2698, 0.772], ["O", 0.1429, 0.3074, 0.6483], ["O", 0.8377, 0.6933, 0.6501], ["Ti", 0.3064, 0.8322, 0.9355], ["O", 0.166, 0.8533, 0.9657], ["O", 0.9544, 0.8988, 0.8585], ["O", 0.1067, 0.7445, 0.9181], ["O", 0.3156, 0.6724, 0.6493], ["Al", 0.4983, 0.3555, 0.6742], ["O", 0.5575, 0.0139, 0.7101], ["Ti", 0.1032, 0.3618, 0.8841], ["O", 0.5952, 0.6431, 0.9114], ["Ti", 0.2, 0.9834, 0.7646], ["O", 0.7572, 0.3779, 0.8598], ["O", 0.149, 0.3146, 0.9643], ["O", 0.8341, 0.6466, 0.7523], ["Ti", 0.5762, 0.2489, 0.8673], ["O", 0.9655, 0.5026, 0.7491], ["O", 0.758, 0.9638, 0.8985], ["Al", 0.1785, 0.1746, 0.6734], ["O", 0.6779, 0.8424, 0.9615], ["O", 0.8407, 0.188, 0.9636], ["O", 0.0441, 0.1796, 0.8615], ["O", 0.5807, 0.0926, 0.878], ["O", 0.6401, 0.3205, 0.6502], ["Ti", 0.4175, 0.6343, 0.7674], ["O", 0.4073, 0.681, 0.8044], ["Al", 0.9718, 0.5895, 0.8983], ["Ti", 0.3009, 0.4809, 0.7116], ["O", 0.147, 0.0727, 0.9078], ["O", 0.8195, 0.9331, 0.7566], ["O", 0.0529, 0.3014, 0.7876], ["O", 0.0476, 0.1963, 0.6967], ["O", 0.7119, 0.798, 0.8138], ["Al", 0.4409, 0.8147, 0.7096], ["O", 0.2088, 0.9056, 0.86], ["O", 0.5127, 0.8273, 0.7476], ["O", 0.6596, 0.5231, 0.696], ["O", 0.0593, 0.4077, 0.8456], ["O", 0.9934, 0.6588, 0.7003], ["Al", 0.9189, 0.4605, 0.8368], ["O", 0.1348, 0.7891, 0.7552], ["O", 0.8061, 0.5469, 0.9145], ["O", 0.0405, 0.0079, 0.6498], ["O", 0.3359, 0.2006, 0.65], ["O", 0.0112, 0.49, 0.9649], ["O", 0.3192, 0.4181, 0.7521], ["Al", 0.5902, 0.9381, 0.8847], ["Ti", 0.6476, 0.1725, 0.6772], ["Al", 0.5628, 0.8153, 0.8236], ["O", 0.2206, 0.0031, 0.8045], ["Al", 0.9606, 0.0123, 0.8888], ["O", 0.8439, 0.8267, 0.6975], ["Ti", 0.0049, 0.8248, 0.6796], ["Al", 0.0064, 0.8192, 0.9425], ["O", 0.5262, 0.2102, 0.8214], ["Al", 0.4512, 0.655, 0.8933], ["Al", 0.1507, 0.162, 0.9422]]}, "structure_after_r2scan": {"lattice_angstrom": [[9.228, 5.328, 0.0], [-9.228, 5.328, 0.0], [0.0, 0.0, 44.678]], "sites_fractional": [["Si", 0.0007, 0.4962, 0.6126], ["Si", 0.1629, 0.8265, 0.6132], ["Si", 0.0047, 0.9989, 0.614], ["Si", 0.1615, 0.3282, 0.6135], ["Si", 0.3321, 0.6659, 0.6137], ["Si", 0.3328, 0.1686, 0.6135], ["Si", 0.5042, 0.4997, 0.6134], ["Si", 0.6645, 0.8262, 0.6161], ["Si", 0.5037, 0.9986, 0.6137], ["Si", 0.6621, 0.3285, 0.6129], ["Si", 0.8346, 0.668, 0.613], ["Si", 0.8324, 0.167, 0.6139], ["C", 0.1653, 0.6638, 0.5984], ["C", 0.3329, 0.9981, 0.6015], ["C", 0.1666, 0.1657, 0.5988], ["C", 0.3332, 0.4972, 0.601], ["C", 0.5013, 0.8313, 0.6001], ["C", 0.4991, 0.3319, 0.5987], ["C", 0.6676, 0.6654, 0.5989], ["C", 0.8332, 0.9978, 0.6021], ["C", 0.667, 0.1655, 0.5988], ["C", 0.8323, 0.4978, 0.6007], ["C", 0.0007, 0.8323, 0.5989], ["C", 0.9982, 0.3304, 0.5987], ["Si", 0.1663, 0.6662, 0.5568], ["Si", 0.3331, 0.9995, 0.5578], ["Si", 0.1666, 0.1666, 0.557], ["Si", 0.3333, 0.4993, 0.5578], ["Si", 0.5006, 0.833, 0.5577], ["Si", 0.4996, 0.3331, 0.5569], ["Si", 0.6667, 0.6667, 0.5571], ["Si", 0.833, 0.9994, 0.5582], ["Si", 0.6669, 0.1664, 0.5569], ["Si", 0.8329, 0.4996, 0.5574], ["Si", 0.0, 0.8332, 0.557], ["Si", 0.9996, 0.3326, 0.5568], ["C", 0.1667, 0.5, 0.543], ["C", 0.3333, 0.8333, 0.543], ["C", 0.1667, 1.0, 0.543], ["C", 0.3333, 0.3333, 0.543], ["C", 0.5, 0.6667, 0.543], ["C", 0.5, 0.1667, 0.543], ["C", 0.6667, 0.5, 0.543], ["C", 0.8333, 0.8333, 0.543], ["C", 0.6667, 1.0, 0.543], ["C", 0.8333, 0.3333, 0.543], ["C", 0.0, 0.6667, 0.543], ["C", 0.0, 0.1667, 0.543], ["Si", 0.1667, 0.5, 0.5007], ["Si", 0.3333, 0.8333, 0.5007], ["Si", 0.1667, 1.0, 0.5007], ["Si", 0.3333, 0.3333, 0.5007], ["Si", 0.5, 0.6667, 0.5007], ["Si", 0.5, 0.1667, 0.5007], ["Si", 0.6667, 0.5, 0.5007], ["Si", 0.8333, 0.8333, 0.5007], ["Si", 0.6667, 1.0, 0.5007], ["Si", 0.8333, 0.3333, 0.5007], ["Si", 0.0, 0.6667, 0.5007], ["Si", 0.0, 0.1667, 0.5007], ["C", 0.1667, 0.6667, 0.4865], ["C", 0.3333, 0.0, 0.4865], ["C", 0.1667, 0.1667, 0.4865], ["C", 0.3333, 0.5, 0.4865], ["C", 0.5, 0.8333, 0.4865], ["C", 0.5, 0.3333, 0.4865], ["C", 0.6667, 0.6667, 0.4865], ["C", 0.8333, 0.0, 0.4865], ["C", 0.6667, 0.1667, 0.4865], ["C", 0.8333, 0.5, 0.4865], ["C", 0.0, 0.8333, 0.4865], ["C", 0.0, 0.3333, 0.4865], ["Si", 0.1667, 0.6667, 0.4443], ["Si", 0.3333, 0.0, 0.4443], ["Si", 0.1667, 0.1667, 0.4443], ["Si", 0.3333, 0.5, 0.4443], ["Si", 0.5, 0.8333, 0.4443], ["Si", 0.5, 0.3333, 0.4443], ["Si", 0.6667, 0.6667, 0.4443], ["Si", 0.8333, 0.0, 0.4443], ["Si", 0.6667, 0.1667, 0.4443], ["Si", 0.8333, 0.5, 0.4443], ["Si", 0.0, 0.8333, 0.4443], ["Si", 0.0, 0.3333, 0.4443], ["C", 1.0, 0.5, 0.4303], ["C", 0.1667, 0.8333, 0.4303], ["C", 0.0, 0.0, 0.4303], ["C", 0.1667, 0.3333, 0.4303], ["C", 0.3333, 0.6667, 0.4303], ["C", 0.3333, 0.1667, 0.4303], ["C", 0.5, 0.5, 0.4303], ["C", 0.6667, 0.8333, 0.4303], ["C", 0.5, 1.0, 0.4303], ["C", 0.6667, 0.3333, 0.4303], ["C", 0.8333, 0.6667, 0.4303], ["C", 0.8333, 0.1667, 0.4303], ["Si", 1.0, 0.5, 0.3879], ["Si", 0.1667, 0.8333, 0.3879], ["Si", 0.0, 0.0, 0.3879], ["Si", 0.1667, 0.3333, 0.3879], ["Si", 0.3333, 0.6667, 0.3879], ["Si", 0.3333, 0.1667, 0.3879], ["Si", 0.5, 0.5, 0.3879], ["Si", 0.6667, 0.8333, 0.3879], ["Si", 0.5, 1.0, 0.3879], ["Si", 0.6667, 0.3333, 0.3879], ["Si", 0.8333, 0.6667, 0.3879], ["Si", 0.8333, 0.1667, 0.3879], ["C", 0.1667, 0.6667, 0.3738], ["C", 0.3333, 0.0, 0.3738], ["C", 0.1667, 0.1667, 0.3738], ["C", 0.3333, 0.5, 0.3738], ["C", 0.5, 0.8333, 0.3738], ["C", 0.5, 0.3333, 0.3738], ["C", 0.6667, 0.6667, 0.3738], ["C", 0.8333, 0.0, 0.3738], ["C", 0.6667, 0.1667, 0.3738], ["C", 0.8333, 0.5, 0.3738], ["C", 0.0, 0.8333, 0.3738], ["C", 0.0, 0.3333, 0.3738], ["H", 0.1667, 0.6667, 0.3499], ["H", 0.3333, 0.0, 0.3499], ["H", 0.1667, 0.1667, 0.3499], ["H", 0.3333, 0.5, 0.3499], ["H", 0.5, 0.8333, 0.3499], ["H", 0.5, 0.3333, 0.3499], ["H", 0.6667, 0.6667, 0.3499], ["H", 0.8333, 0.0, 0.3499], ["H", 0.6667, 0.1667, 0.3499], ["H", 0.8333, 0.5, 0.3499], ["H", 0.0, 0.8333, 0.3499], ["H", 0.0, 0.3333, 0.3499], ["Si", 0.0017, 0.5003, 0.0009], ["Si", 0.1618, 0.8343, 0.0001], ["Si", 0.0015, 0.0043, 0.0003], ["Si", 0.1675, 0.3345, 0.0014], ["Si", 0.3328, 0.6742, 0.9987], ["Si", 0.3312, 0.1692, 1.0], ["Si", 0.5057, 0.501, 0.9986], ["Si", 0.6705, 0.8354, 0.9977], ["Si", 0.4972, 0.0011, 0.9995], ["Si", 0.6632, 0.3318, 0.9998], ["Si", 0.8319, 0.6674, 0.0006], ["Si", 0.8332, 0.1684, 0.0004], ["C", 0.1658, 0.669, 0.0142], ["C", 0.3307, 0.0011, 0.0136], ["C", 0.1683, 0.1695, 0.0149], ["C", 0.3365, 0.505, 0.0115], ["C", 0.5025, 0.8363, 0.0125], ["C", 0.4986, 0.3331, 0.0142], ["C", 0.6666, 0.6684, 0.0137], ["C", 0.8333, 0.002, 0.0135], ["C", 0.6654, 0.1667, 0.0135], ["C", 0.8322, 0.4989, 0.0133], ["C", 0.9975, 0.8349, 0.0142], ["C", 0.0006, 0.3339, 0.0149], ["Si", 0.1666, 0.6671, 0.0563], ["Si", 0.3326, 0.0002, 0.0561], ["Si", 0.1672, 0.167, 0.0567], ["Si", 0.3345, 0.5014, 0.0555], ["Si", 0.5007, 0.8339, 0.0555], ["Si", 0.4995, 0.3331, 0.0563], ["Si", 0.6664, 0.6671, 0.056], ["Si", 0.833, 0.0, 0.056], ["Si", 0.6662, 0.1663, 0.0561], ["Si", 0.8329, 0.4995, 0.0561], ["Si", 0.9994, 0.8335, 0.0564], ["Si", 1.0, 0.333, 0.0568], ["C", 0.1667, 0.5, 0.0703], ["C", 0.3333, 0.8333, 0.0703], ["C", 0.1667, 1.0, 0.0703], ["C", 0.3333, 0.3333, 0.0703], ["C", 0.5, 0.6667, 0.0703], ["C", 0.5, 0.1667, 0.0703], ["C", 0.6667, 0.5, 0.0703], ["C", 0.8333, 0.8333, 0.0703], ["C", 0.6667, 1.0, 0.0703], ["C", 0.8333, 0.3333, 0.0703], ["C", 0.0, 0.6667, 0.0703], ["C", 0.0, 0.1667, 0.0703], ["Si", 0.1667, 0.5, 0.1127], ["Si", 0.3333, 0.8333, 0.1127], ["Si", 0.1667, 1.0, 0.1127], ["Si", 0.3333, 0.3333, 0.1127], ["Si", 0.5, 0.6667, 0.1127], ["Si", 0.5, 0.1667, 0.1127], ["Si", 0.6667, 0.5, 0.1127], ["Si", 0.8333, 0.8333, 0.1127], ["Si", 0.6667, 1.0, 0.1127], ["Si", 0.8333, 0.3333, 0.1127], ["Si", 0.0, 0.6667, 0.1127], ["Si", 0.0, 0.1667, 0.1127], ["C", 0.1667, 0.6667, 0.1268], ["C", 0.3333, 0.0, 0.1268], ["C", 0.1667, 0.1667, 0.1268], ["C", 0.3333, 0.5, 0.1268], ["C", 0.5, 0.8333, 0.1268], ["C", 0.5, 0.3333, 0.1268], ["C", 0.6667, 0.6667, 0.1268], ["C", 0.8333, 0.0, 0.1268], ["C", 0.6667, 0.1667, 0.1268], ["C", 0.8333, 0.5, 0.1268], ["C", 0.0, 0.8333, 0.1268], ["C", 0.0, 0.3333, 0.1268], ["Si", 0.1667, 0.6667, 0.1691], ["Si", 0.3333, 0.0, 0.1691], ["Si", 0.1667, 0.1667, 0.1691], ["Si", 0.3333, 0.5, 0.1691], ["Si", 0.5, 0.8333, 0.1691], ["Si", 0.5, 0.3333, 0.1691], ["Si", 0.6667, 0.6667, 0.1691], ["Si", 0.8333, 0.0, 0.1691], ["Si", 0.6667, 0.1667, 0.1691], ["Si", 0.8333, 0.5, 0.1691], ["Si", 0.0, 0.8333, 0.1691], ["Si", 0.0, 0.3333, 0.1691], ["C", 1.0, 0.5, 0.183], ["C", 0.1667, 0.8333, 0.183], ["C", 0.0, 0.0, 0.183], ["C", 0.1667, 0.3333, 0.183], ["C", 0.3333, 0.6667, 0.183], ["C", 0.3333, 0.1667, 0.183], ["C", 0.5, 0.5, 0.183], ["C", 0.6667, 0.8333, 0.183], ["C", 0.5, 1.0, 0.183], ["C", 0.6667, 0.3333, 0.183], ["C", 0.8333, 0.6667, 0.183], ["C", 0.8333, 0.1667, 0.183], ["Si", 1.0, 0.5, 0.2254], ["Si", 0.1667, 0.8333, 0.2254], ["Si", 0.0, 0.0, 0.2254], ["Si", 0.1667, 0.3333, 0.2254], ["Si", 0.3333, 0.6667, 0.2254], ["Si", 0.3333, 0.1667, 0.2254], ["Si", 0.5, 0.5, 0.2254], ["Si", 0.6667, 0.8333, 0.2254], ["Si", 0.5, 1.0, 0.2254], ["Si", 0.6667, 0.3333, 0.2254], ["Si", 0.8333, 0.6667, 0.2254], ["Si", 0.8333, 0.1667, 0.2254], ["C", 0.1667, 0.6667, 0.2395], ["C", 0.3333, 0.0, 0.2395], ["C", 0.1667, 0.1667, 0.2395], ["C", 0.3333, 0.5, 0.2395], ["C", 0.5, 0.8333, 0.2395], ["C", 0.5, 0.3333, 0.2395], ["C", 0.6667, 0.6667, 0.2395], ["C", 0.8333, 0.0, 0.2395], ["C", 0.6667, 0.1667, 0.2395], ["C", 0.8333, 0.5, 0.2395], ["C", 0.0, 0.8333, 0.2395], ["C", 0.0, 0.3333, 0.2395], ["H", 0.1667, 0.6667, 0.2635], ["H", 0.3333, 0.0, 0.2635], ["H", 0.1667, 0.1667, 0.2635], ["H", 0.3333, 0.5, 0.2635], ["H", 0.5, 0.8333, 0.2635], ["H", 0.5, 0.3333, 0.2635], ["H", 0.6667, 0.6667, 0.2635], ["H", 0.8333, 0.0, 0.2635], ["H", 0.6667, 0.1667, 0.2635], ["H", 0.8333, 0.5, 0.2635], ["H", 0.0, 0.8333, 0.2635], ["H", 0.0, 0.3333, 0.2635], ["O", 0.8308, 0.1901, 0.6511], ["O", 0.0175, 0.5436, 0.8018], ["O", 0.2713, 0.7594, 0.701], ["Al", 0.6586, 0.1323, 0.8059], ["O", 0.0083, 0.4211, 0.9041], ["O", 0.0521, 0.2209, 0.9173], ["Ti", 0.7937, 0.4792, 0.7193], ["Al", 0.2777, 0.0369, 0.8874], ["O", 0.6524, 0.1072, 0.7654], ["Al", 0.1359, 0.6278, 0.7265], ["Ti", 0.6876, 0.975, 0.745], ["O", 0.8328, 0.6627, 0.9637], ["Al", 0.7505, 0.8193, 0.9272], ["Al", 0.1644, 0.6502, 0.669], ["O", 0.3252, 0.7014, 0.9625], ["O", 0.2577, 0.5808, 0.745], ["O", 0.3346, 0.3303, 0.693], ["Al", 0.4838, 0.1672, 0.9424], ["Ti", 0.7776, 0.7399, 0.7768], ["Ti", 0.6584, 0.4908, 0.9333], ["O", 0.4552, 0.6348, 0.701], ["O", 0.6002, 0.6248, 0.7615], ["O", 0.4587, 0.8035, 0.91], ["Al", 0.3566, 0.1525, 0.8244], ["O", 0.5304, 0.4929, 0.9626], ["Al", 0.1032, 0.2592, 0.826], ["O", 0.4815, 0.0105, 0.9628], ["O", 0.9221, 0.845, 0.9175], ["O", 0.6568, 0.7983, 0.652], ["O", 0.3843, 0.1864, 0.8635], ["O", 0.3053, 0.48, 0.8901], ["Ti", 0.9961, 0.3298, 0.9439], ["O", 0.1339, 0.4804, 0.6959], ["Al", 0.683, 0.6664, 0.6721], ["O", 0.3755, 0.0182, 0.9169], ["O", 0.0157, 0.4909, 0.6494], ["O", 0.9807, 0.7805, 0.7957], ["O", 0.8339, 0.2882, 0.8073], ["O", 0.0196, 0.0203, 0.9645], ["O", 0.1134, 0.9841, 0.7005], ["O", 0.546, 0.7603, 0.8627], ["O", 0.5316, 0.0155, 0.6501], ["O", 0.1391, 0.7957, 0.6501], ["O", 0.6424, 0.3181, 0.9628], ["O", 0.1092, 0.0697, 0.7571], ["Ti", 0.9528, 0.0028, 0.7189], ["Ti", 0.5353, 0.1537, 0.736], ["Al", 0.9859, 0.6408, 0.7736], ["O", 0.7965, 0.0313, 0.7121], ["O", 0.9995, 0.6175, 0.8564], ["O", 0.5162, 0.2068, 0.6967], ["Ti", 0.0663, 0.8152, 0.839], ["O", 0.5634, 0.3135, 0.9116], ["Al", 0.9856, 0.3281, 0.6746], ["O", 0.3275, 0.1754, 0.9616], ["O", 0.8211, 0.3223, 0.6964], ["O", 0.368, 0.0791, 0.7573], ["O", 0.6349, 0.9709, 0.8198], ["O", 0.2577, 0.2441, 0.8106], ["O", 0.6583, 0.3397, 0.7446], ["O", 0.5329, 0.502, 0.6501], ["Al", 0.9734, 0.3844, 0.7801], ["Al", 0.2033, 0.2501, 0.7716], ["O", 0.1304, 0.3011, 0.65], ["O", 0.8395, 0.6866, 0.6499], ["Ti", 0.3211, 0.8275, 0.9345], ["O", 0.1491, 0.8307, 0.9633], ["O", 0.9716, 0.887, 0.8567], ["O", 0.1311, 0.7242, 0.9152], ["O", 0.3167, 0.6705, 0.6493], ["Al", 0.4989, 0.3426, 0.6737], ["O", 0.5576, 0.006, 0.7108], ["Ti", 0.1178, 0.3487, 0.8839], ["O", 0.6164, 0.6383, 0.9128], ["Ti", 0.184, 0.9489, 0.7694], ["O", 0.7725, 0.3705, 0.8591], ["O", 0.1562, 0.3192, 0.9641], ["O", 0.8369, 0.6196, 0.752], ["Ti", 0.5938, 0.2395, 0.8685], ["O", 0.9742, 0.4831, 0.7477], ["O", 0.778, 0.9525, 0.8982], ["Al", 0.1717, 0.1727, 0.6724], ["O", 0.6849, 0.8386, 0.9616], ["O", 0.8441, 0.187, 0.9632], ["O", 0.0574, 0.167, 0.8612], ["O", 0.6059, 0.0863, 0.8785], ["O", 0.6355, 0.3088, 0.6497], ["Ti", 0.425, 0.6132, 0.7661], ["O", 0.425, 0.6608, 0.8037], ["Al", 0.9907, 0.5752, 0.8945], ["Ti", 0.2974, 0.4649, 0.7108], ["O", 0.1575, 0.0723, 0.9068], ["O", 0.8233, 0.9188, 0.7576], ["O", 0.0673, 0.2864, 0.7871], ["O", 0.0473, 0.1868, 0.7], ["O", 0.7195, 0.7545, 0.8129], ["Al", 0.4476, 0.8025, 0.7075], ["O", 0.2219, 0.8936, 0.8628], ["O", 0.5129, 0.8073, 0.7455], ["O", 0.6684, 0.5081, 0.6955], ["O", 0.0728, 0.3937, 0.8448], ["O", 0.0008, 0.6486, 0.6993], ["Al", 0.932, 0.4444, 0.8354], ["O", 0.1461, 0.7702, 0.754], ["O", 0.8488, 0.5646, 0.9166], ["O", 0.0372, 0.0028, 0.6502], ["O", 0.3337, 0.1941, 0.6502], ["O", 0.0117, 0.4878, 0.9642], ["O", 0.3276, 0.3988, 0.7513], ["Al", 0.6099, 0.9267, 0.8837], ["Ti", 0.6514, 0.1636, 0.6755], ["Al", 0.5813, 0.7891, 0.8237], ["O", 0.2294, 0.9798, 0.8095], ["Al", 0.9737, 0.9938, 0.888], ["O", 0.8438, 0.8122, 0.698], ["Ti", 0.0058, 0.8163, 0.6792], ["Al", 0.988, 0.7447, 0.9376], ["O", 0.5397, 0.1876, 0.8223], ["Al", 0.4676, 0.6445, 0.8946], ["Al", 0.1531, 0.1545, 0.942]]}, "definitions": "The barrier for holes is the channel's valence edge less the insulator's, and that for electrons is the insulator's conduction edge less the channel's. By our own rule, the glass's valence edge passes over one filled level for every 20 anions, which in oxides usually puts it 0.2 to 0.7 eV under the highest, and with nitrogen can put it further. Its conduction edge passes over up to as many empty levels that are spread over fewer than ten atoms.", "run_times": ["r²SCAN and HSE06 on the channel's crystal (8 atoms): 8 s on 16 vCPUs (Intel Xeon).", "melt, quench and vibrations of the glass with PET-MAD, 6 runs (116 atoms): 2,642 to 3,675 s each on 4 vCPUs (AMD EPYC).", "r²SCAN relaxation of the glass in the DFT code, 6 runs (116 atoms): 158 to 396 s each on 16 vCPUs (AMD EPYC, Intel Xeon).", "levels of the glass in the DFT code, once with HSE06 and twice with dielectric-dependent PBE0, 6 runs (116 atoms): 231 to 496 s each on 16 vCPUs (AMD EPYC, Intel Xeon).", "melt and quench of the insulator on the channel with PET-MAD, 10 runs (288 atoms): 1,000 to 1,535 s each on 16 vCPUs (AMD EPYC, Intel Xeon).", "r²SCAN relaxation of the stack in the DFT code, 10 runs (384 atoms): 175 to 485 s each on 16 vCPUs (AMD EPYC, Intel Xeon)."]}